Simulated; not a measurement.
{"material": "amorphous Ta₂O₅", "defect": "Y in place of Ta", "method": "These results are calculated by density functional theory, in the hybrid HSE06 unless a key names another functional. The film is modelled by 6 periodic cells, with no surface, which were chosen from 8 for a low energy and a wide gap. First the learned potential PET-MAD-S 1.6 quenched them from the melt at about 70 K/ps, with springs to keep hot anions from pairing. r²SCAN then aged each by keeping whichever of over 100 local disturbances lowered it, and r²SCAN+rVV10 relaxed it to zero stress. Plain r²SCAN then relaxed its atoms once more. Each site is a random Ta atom of a cell. The film only relaxes about the defect, and isn't melted or annealed with it, so an impurity that was there during growth may be bonded otherwise. Our plane-wave PAW DFT code relaxed each charge at fixed volume and spin, first in r²SCAN (500 eV) from distorted starts and from the neighbouring charges' structures, and then in HSE06 (450 eV) from the best of those, at Γ. Spin–orbit coupling and zero-point motion are left out. Charged cells have Kumagai and Oba's correction, and vertical levels that of Gake et al., both in our own code, with the film's dielectric constants from perturbation theory in r²SCAN, at Γ in one to three of its cells.", "known_error": "In our tests, mostly on vacancies, H and main-group guests in oxides and nitrides, a site's thermodynamic level in HSE06 moved by 0.05 eV in VASP at the same structures (root mean square), by 0.2 in a cell four times as large, and by 0.2 with 60% more starts, which moved a mean of six sites by 0.1. Most hardly moved, and a few by 1 eV or more. Those starts moved HSE06's vertical levels by 0.4 eV, and formation energies in both HSE06 and r²SCAN by 0.2, apart from two sites in Si₃N₄. Where we compared them, HSE06's gaps of such cells lay from about 1.5 eV under measured ones (SiO₂ and AlN) to about 1 over (Nb₂O₅), so whether a level near an edge is in a real film's gap isn't settled.", "check_against_measurements": "In HSE06, eleven vertical levels in amorphous oxides were 0.9 eV from measured absorption, photoemission and detrapping energies (root mean square), which misses our bar of 0.6, though an absorption also has the attraction that these leave out. The error in a change was 1.2 eV, against 2.1 for predicting none. HSE06's thermodynamic levels in two silicate glasses failed against redox potentials in melts: under 80% of pairs were in order, and changes were worse than predicting none. A melt compensates each charge and these cells don't, and the errors follow the defect's charge, by about 1 eV for each unit.", "definitions": "A level is the Fermi level at which two relaxed charges are equal in energy, whatever barrier lies between them. A vertical level keeps the atoms of its first charge, and has no attraction between electron and hole. Each method's edges are its own highest filled and lowest empty levels of the same cell with nothing added. They can be tail states, and they and the film's own traps can lie on the miscoordinated atoms that a fast quench leaves. U is the level at which a charge gains an electron less that at which it loses one. It is given only at sites where every carrier is on or beside the defect, and the spin on the Y changes in both steps with no bond between anions made or broken, so its mean needn't be the difference of the mean levels. A carrier counts as spread if under about half of it lies in a sphere of 15 atoms' volume. So small a cell can't hold a shallow, hydrogen-like state. A state with no unpaired electron is spin-restricted. Each method has its own state of each charge, which is the lowest that it found, except that one with a spread carrier has to be 0.7 eV lower to count, and one with a carrier trapped elsewhere 0.5 eV. Charges that weren't tried can be lower, as the film itself can trap further carriers. A bond is any contact within 0.45 Å of the covalent radii's sum that no third atom bridges at over 80°. Formation energies have the Fermi level at the method's own valence edge, and exchange atoms with hcp Y and bcc Ta. They leave out what the glass itself gained, where undoing the defect shows a gain. If the Y held all the change, its formal valence would be the charge plus 5.", "charges_tried": ["0", "−1", "−2"], "sites": 6, "levels": [{"charges": "0/−1", "above_valence_edge_in_hse06_ev": {"mean": 2.39, "standard_deviation": 0.15, "sites": 6}, "below_conduction_edge_in_hse06_ev": {"mean": 2.49, "standard_deviation": 0.21, "sites": 6}, "above_valence_edge_by_site_in_hse06_ev": [2.32, 2.32, 2.61, 2.24, 2.31, 2.54], "above_valence_edge_in_r2scan_ev": {"mean": 1.47, "standard_deviation": 0.14, "sites": 6}, "notes_on_hse06": ["At all 6 sites the spin changes on the atoms beside the Y, and hardly on the Y itself."]}, {"charges": "−1/−2", "above_valence_edge_in_hse06_ev": {"mean": 1.31, "standard_deviation": 0.25, "sites": 6}, "below_conduction_edge_in_hse06_ev": {"mean": 3.58, "standard_deviation": 0.27, "sites": 6}, "above_valence_edge_by_site_in_hse06_ev": [1.37, 0.82, 1.52, 1.31, 1.35, 1.48], "above_valence_edge_in_r2scan_ev": {"mean": 0.6, "standard_deviation": 0.21, "sites": 6}, "notes_on_hse06": ["At all 6 sites the spin changes on the atoms beside the Y, and hardly on the Y itself."]}, {"charges": "0/−2", "above_valence_edge_in_hse06_ev": {"mean": 1.85, "standard_deviation": 0.18, "sites": 6}, "below_conduction_edge_in_hse06_ev": {"mean": 3.03, "standard_deviation": 0.22, "sites": 6}, "above_valence_edge_by_site_in_hse06_ev": [1.85, 1.57, 2.06, 1.78, 1.83, 2.01], "above_valence_edge_in_r2scan_ev": {"mean": 1.03, "standard_deviation": 0.16, "sites": 6}}], "vertical_levels": [{"from_charge": "−1", "to_charge": "−2", "above_valence_edge_in_hse06_ev": {"mean": 3.16, "standard_deviation": 0.44, "sites": 6}, "below_conduction_edge_in_hse06_ev": {"mean": 1.73, "standard_deviation": 0.46, "sites": 6}, "above_valence_edge_by_site_in_hse06_ev": [3.39, 2.43, 3.59, 3.23, 2.84, 3.48]}, {"from_charge": "−2", "to_charge": "−1", "above_valence_edge_in_hse06_ev": {"mean": 0.2, "sites": 1}, "below_conduction_edge_in_hse06_ev": {"mean": 4.69, "sites": 1}, "above_valence_edge_by_site_in_hse06_ev": [null, null, null, null, 0.2, null], "notes_on_hse06": ["At 5 of the 6 sites there is no value, as a carrier lay away from the defect, the orbital nearest the gap wasn't the defect's, the changed state wasn't found on it, or a calculation failed. The mean leaves such sites out."]}], "states_in_hse06": [{"charge": "0", "sites_by_where_its_carriers_lie": {"on or beside the defect": 6}, "sites_where_it_is_the_lowest_of_the_charges_tried_somewhere_in_the_gap": 6, "sites_by_unpaired_electrons": {"0": 6}, "sites_with_a_new_bond_between_anions": {"O–O": 6}, "bonds_of_the_added_Y": {"O": {"mean_number": 7.0, "mean_length_angstrom": 2.31}}, "formation_energy_in_r2scan_ev": {"mean": 2.22, "standard_deviation": 0.43, "sites": 6}}, {"charge": "−1", "sites_by_where_its_carriers_lie": {"on or beside the defect": 6}, "sites_where_it_is_the_lowest_of_the_charges_tried_somewhere_in_the_gap": 0, "sites_by_unpaired_electrons": {"1": 6}, "sites_by_element_with_most_spin": {"O": 6}, "spin_on_the_added_Y_where_the_state_has_unpaired_electrons": {"mean": 0.0, "standard_deviation": 0.0, "sites": 6}, "bonds_of_the_added_Y": {"O": {"mean_number": 6.3, "mean_length_angstrom": 2.27}}, "formation_energy_in_r2scan_ev": {"mean": 3.68, "standard_deviation": 0.32, "sites": 6}}, {"charge": "−2", "sites_where_it_is_the_lowest_of_the_charges_tried_somewhere_in_the_gap": 6, "sites_by_unpaired_electrons": {"0": 6}, "bonds_of_the_added_Y": {"O": {"mean_number": 6.5, "mean_length_angstrom": 2.29}}, "formation_energy_in_r2scan_ev": {"mean": 4.28, "standard_deviation": 0.27, "sites": 6}}], "film": {"cells": 6, "atoms_in_a_cell": {"O": 75, "Ta": 30}, "atoms_of_all_its_cells_by_number_of_bonds_in_r2scan": {"O": {"2": 305, "3": 144, "4": 1}, "Ta": {"4": 2, "5": 50, "6": 109, "7": 18, "8": 1}}, "density_in_r2scan_rvv10_g_per_cm3": 7.66, "static_dielectric_constant_in_r2scan": 22.49, "electronic_dielectric_constant_in_r2scan": 4.44, "gap_in_hse06_ev": 4.88, "gap_in_r2scan_ev": 3.78, "cells_found_to_trap_one_hole_stably_with_nothing_added_in_hse06": "6 of 6", "level_of_that_hole_above_valence_edge_in_hse06_ev": {"mean": 1.01, "standard_deviation": 0.08, "sites": 6}, "cells_found_to_trap_one_electron_stably_with_nothing_added_in_hse06": "6 of 6", "level_of_that_electron_above_valence_edge_in_hse06_ev": {"mean": 4.6, "standard_deviation": 0.14, "sites": 6}}, "run_times": ["a batch of r²SCAN relaxations in our DFT code, 86 runs (105 atoms): 13 to 636 s each on 16 vCPUs (AMD EPYC, Intel Xeon).", "a batch of HSE06 relaxations in our DFT code, 44 runs (105 atoms): 35 to 1,568 s each on 16 vCPUs (AMD EPYC).", "a batch of HSE06 single points in our DFT code, 6 runs (105 atoms): 28 to 126 s each on 16 vCPUs (AMD EPYC)."]}